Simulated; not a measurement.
{"formula": "C6H16N6NiS2", "space_group": "P-1", "property": "refractive index and optical absorption", "method": {"name": "r²SCAN+rVV10 by independent particles, moved to HSE06's gap, without excitons, local fields, phonons or spin–orbit coupling", "program": "dft", "known_error": "In our tests on three crystals of molecules or rare-gas atoms the refractive index was 6 to 9% too high, partly because their relaxed cells are denser than the measured ones."}, "notes": ["The onsets rest on HSE06's gap, which is too narrow in such crystals, and leave out excitons, which lower a real edge and so take back much of that error, or reverse it. In our two tests, that gap lay 0.3 and 0.4 eV above the measured edge of absorption.", "Coordinates of k are in the reciprocal axes of the conventional cell."], "caution": "Some of these results are doubtful; see the notes after them.", "structure": {"cell": {"a": 5.533, "b": 7.132, "c": 7.628, "alpha": 71.08, "beta": 89.24, "gamma": 82.6}, "sites": [["Ni", "1a", 0, 0, 0], ["C", "2i", 0.1056, 0.8114, 0.3749], ["C", "2i", 0.2048, 0.3293, 0.7465], ["C", "2i", 0.3498, 0.8495, 0.7661], ["N", "2i", 0.1085, 0.1424, 0.7542], ["N", "2i", 0.3008, 0.0387, 0.6749], ["N", "2i", 0.4885, 0.2666, 0.3019], ["H", "2i", 0.0489, 0.7398, 0.5162], ["H", "2i", 0.0635, 0.4333, 0.7784], ["H", "2i", 0.1742, 0.9501, 0.367], ["H", "2i", 0.2479, 0.7137, 0.3356], ["H", "2i", 0.2703, 0.3971, 0.6073], ["H", "2i", 0.3559, 0.2928, 0.847], ["H", "2i", 0.4029, 0.1965, 0.4204], ["H", "2i", 0.406, 0.3959, 0.2114], ["S", "2i", 0.2006, 0.7339, 0.9674]], "relaxed_in": "r²SCAN+rVV10", "starting_structure": "a measured one from the Crystallography Open Database"}, "values": {"refractive_index_at_long_wavelengths": 1.77, "electronic_permittivity": 3.14, "refractive_index_at_589_nm": 1.8, "refractive_index_at_589_nm_by_polarisation": {"at 37° from a": 1.61, "at 54° from c": 1.86, "at 48° from b": 1.92}, "birefringence_at_long_wavelengths": 0.286, "birefringence_at_589_nm": 0.316, "abbe_number": 32, "onset_of_direct_absorption_at_1_per_μm_eV": 3.62, "onset_above_band_gap_eV": 0.17, "onset_of_direct_absorption_at_10_per_μm_eV": 5.25, "direct_absorption_at_589_nm_per_μm": 0, "efficiency_of_an_ideal_solar_cell_0.5_μm_thick_by_direct_absorption_percent": 0.7}, "ground_state": {"method": "r²SCAN+rVV10", "program": "dft", "energy_above_hull_meV_per_atom": 196, "magnetic_order": "none"}, "notes_on_the_results": {"notes": ["Every transition is moved up by 1.85 eV, which makes the least direct gap 3.49 eV, as in HSE06. The band gap in HSE06 is 3.44 eV, and without phonons nothing is absorbed between the two.", "The transition across r²SCAN+rVV10's least direct gap, at the zone-boundary point k = (0.5, 0.5, 0.5), is forbidden or nearly so: its Kane energy 2|p|²/m is under 0.01 eV. The first transition at that point whose mean Kane energy is 1 eV or more lies 2.26 eV higher.", "Some polarisation reaches 1 per μm at 3.56 eV, but from 4.06 to 4.63 eV none does, and only at 4.99 eV do they all. The first polarisation lies at 31° from b and the last at 15° from a, 77° apart. In between, the strongest absorption falls back to 0.00 per μm, at 4.21 eV.", "Up to 10 eV, the mean ε₂, smoothed by 0.1 eV, has peaks of 3.0 at 5.8 eV, 4.7 at 7.3 eV and 3.1 at 8.0 eV.", "The shift exceeds the gap that it corrects, so the strength of the absorption near the edge is uncertain.", "A weaker band lies below the main absorption, and the onset at 1 per μm may be either's.", "The remaining notes are on the crystal's structure and ground state.", "Its volume ends 5% smaller than in the measured structure from which it began. The calculation leaves out thermal and zero-point expansion.", "In our tests on crystals of molecules, so narrow a gap in r²SCAN+rVV10 was typically 40 to 50% narrower than HSE06's."]}, "run_times": {"this_property": ["HSE06 single point with band energies (31 atoms, 36 k-points, bands at 6 k-points): 21 s on 16 vCPUs (AMD EPYC).", "r²SCAN+rVV10 single point with independent-particle optics (31 atoms, 60 k-points, 127 bands, k·p interpolation between the k-points): 25 s on 16 vCPUs (AMD EPYC).", "r²SCAN+rVV10 single point with independent-particle optics (31 atoms, 60 k-points, 1 k-point for the optics, 45 empty bands): 16 s on 16 vCPUs (AMD EPYC).", "Together these used 17 vCPU-minutes."]}}